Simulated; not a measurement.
{"formula": "KZn2(BO3)Cl2", "space_group": "R32", "property": "point defect", "of": {"defect": "Al on Zn's site"}, "method": {"name": "HSE06 supercell at one k-point, with the atoms held where r²SCAN left them after a search in PBEsol, and corrected for its size", "program": "VASP 6.6.1, with our DFT code for the band gap and the permittivities, and pydefect 0.10.1 for the correction"}, "notes": ["Charges from +1 to −1 were calculated, in a supercell of 54 atoms whose images lie 9.9 Å apart. There, at one mean-value k-point, away from Γ, VASP relaxed eleven defect structures with PBEsol, and then, with r²SCAN, the best at each charge that the defect held. A relaxation stops, often at its first step in the second functional, once it is predicted to gain under 4 meV more in the first or 8 meV in the second, and that gain is counted. One that runs out of steps may have up to 50 meV left. The size correction (after Kumagai and Oba) uses a static permittivity of 4.6 to 5.6 by axis.", "Only the nearest neighbours are listed, so longer bonds may be left out.", "The remaining notes are on the crystal's structure and ground state.", "The gap in r²SCAN is typically 20 to 30% too narrow, by our tests."], "caution": "Some of these results are doubtful; see the notes after them.", "structure": {"cell": {"a": 4.948, "c": 26.383}, "sites": [["K", "3a", 0, 0, 0], ["Zn", "6c", 0, 0, 0.1944], ["B", "3b", 0, 0, 0.5], ["O", "9e", 0.2774, 0, 0.5], ["Cl", "6c", 0, 0, 0.2798]], "relaxed_in": "r²SCAN", "starting_structure": "a calculated one from the Materials Project"}, "values": {"host_band_gap_eV": 5.59, "stable_charges": null, "transition_levels": [{"charges": "+1/0", "above_valence_band_eV": null, "below_conduction_band_eV": null}, {"charges": "0/-1", "above_valence_band_eV": null, "below_conduction_band_eV": null}]}, "ground_state": {"method": "r²SCAN", "program": "our DFT code", "energy_above_hull_meV_per_atom": 0, "magnetic_order": "none"}, "notes_on_the_results": {"notes": ["VASP then ran HSE06 on three of the defect's structures and on the perfect cell, with the atoms held. Those are the states that were stable in r²SCAN or might become so, and the hybrid hasn't tested any other charge. The valence-band top is the perfect cell's highest level, moved by r²SCAN's step from its k-point to the true top, and the gap of 5.6 eV is HSE06's by our DFT code.", "As the Fermi level rises through the gap, the defect's charge seems to go from +1 to 0, then −1. (+1/0) isn't settled: at a charge of 0, the study in r²SCAN, with self-interaction taken out, traps its electron, and the hybrid binds it less than that study does, and by under 0.6 eV if at all, on a structure from that study. Whatever that state's energy, the charges +1 and −1 cross 5.44 eV above the valence-band top and 0.15 eV below the conduction-band bottom, so the donor level is at least that deep. (0/−1) isn't settled: at a charge of 0, the study in r²SCAN, with self-interaction taken out, traps its electron, and the hybrid binds it less than that study does, and by under 0.6 eV if at all, on a structure from that study. The charge of −1 may not be stable at all, since the state at a charge of 0 may lie lower.", "Counting from the valence-band top, the study from r²SCAN's energies, in the same gap, has (+1/0) at 4.92 eV. That study's energy at a charge of 0 isn't plain r²SCAN's, whose self-interaction tends to spread a carrier. The trapped electron's energy is taken from its orbital, as calculated in the same structure without that carrier.", "At a charge of +1, it has 3 O at 1.76 Å and 1 Cl at 2.19 Å, where Zn had 3 O at 1.95 Å and 1 Cl at 2.25 Å. At a charge of −1, it has 3 O at 1.79 to 1.89 Å and 1 Cl at 2.33 Å, where Zn had 3 O at 1.95 Å and 1 Cl at 2.25 Å, and lies 0.3 Å off the site, and one Zn atom has moved 1.6 Å off its site.", "With self-interaction taken out, the study in r²SCAN traps an electron 0.67 eV from the conduction-band bottom, at a charge of 0. Methods can differ by half an eV or more on such a carrier, even on one structure.", "At a charge of −1 the extra electrons spread widely from each of the search's usual starting structures that settled in PBEsol, whose conduction band lies too low. So four distorted starting structures were relaxed again at a k-point where that band lies 0.79 eV higher. The lowest structure that kept those electrons localised was relaxed in r²SCAN at the usual k-point, and kept them there too.", "These further numbers aren't settled. A state at a charge of 0 isn't counted, since a carrier is bound less than in r²SCAN with its self-interaction taken out. If it is counted, then by HSE06's own states, at +1, 0 and −1, (+1/0) lies 0.19 eV inside the conduction band.", "No starting structure put a second electron into the first one's distortion, so a state with two may lie lower than any here, which would deepen its level or add one.", "HSE06 often makes so wide a gap too narrow, by a few tenths of an eV or, in the widest, by over 2 eV, so levels may lie further from one edge or both than is given, and one just inside the true gap may be missed."], "on_the_method": {"known_error": "Twenty donors' levels were 0.13 eV from measured ones on average, but the eight deeper than 0.1 eV were 0.3 off and the worst 1.2."}}, "run_times": {"this_property": ["Our DFT code, r²SCAN single point (9 atoms, 50 k-points): 5 s on 4 vCPUs (AMD EPYC).", "Our DFT code, HSE06 single point with band energies (9 atoms, 32 k-points, bands at 1 k-point): 23 s on 16 vCPUs (AMD EPYC).", "Our DFT code, r²SCAN single point with band energies (9 atoms, 108 k-points, bands at 4 k-points): 5 s on 4 vCPUs (AMD EPYC).", "Our DFT code, r²SCAN DFPT Γ-point phonons, permittivity and Born charges with their ground state (9 atoms, 50 k-points, further k-points of its own for the field's response): 16 s on 16 vCPUs (AMD EPYC).", "pydefect, finite-size charge corrections, 16 runs: 2 to 3 s each on 4 vCPUs, summing to 42 s.", "Its runs, timed or not, include those on the perfect crystal, and the semilocal search for the defect's structures."]}}